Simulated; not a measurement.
{"formula": "Nd2MgRuO6", "space_group": "P2_1/c", "property": "phonon spectrum", "method": {"name": "harmonic phonons by finite displacements in r²SCAN", "program": "Our DFT code for the forces and phonopy 4.13 for the interpolation, with our own scripts for the force constants and sums", "known_error": "In our tests of r²SCAN on magnetic insulators, mostly with a U, the highest optical frequency at Γ, without any longitudinal shift, was typically 1% from the measured one and at worst 35% (17 crystals), and the entropy, which lacks the spins' part, up to 22% too low (4)."}, "notes": ["The force constants are from frozen waves at 8 distinct wavevectors, on a superlattice that is at least 10 Å across.", "The LO–TO splitting is from Born charges and ε∞ found by perturbation theory in our DFT code with PBEsol+U, on the crystal as relaxed in PBEsol+U, with a U of 3.5 eV on Ru, so the longitudinal modes and the highest frequency are less sure than the rest.", "The optical frequencies at Γ are without the shift of the longitudinal modes.", "The sums over the modes are given whether or not the crystal survives to each temperature, and leave out anharmonicity, thermal expansion and the spins' part.", "The sums also lack the part of the 4f electrons that are held in the core.", "An instability between the calculated wavevectors could be missed, as could a weak one to a uniform strain.", "The Debye temperature is that of a Debye spectrum with the same mean frequency, and can lie far from the usual one, which rests on the sound waves.", "The dispersion's lines are in the reciprocal axes of the conventional cell, and run from Γ up to the wave that doubles the primitive cell. A point with * is interpolated, which is least sure for the lowest branches, and can make a real mode imaginary. At ζ = 0 the longitudinal modes have their shift for that direction.", "Wavevectors q are in the reciprocal axes of the conventional cell.", "Our tests of these vibrations against measurement had no crystal with a partly filled 4f shell in the core.", "The remaining notes are on the crystal's structure and ground state.", "Nd is calculated as trivalent, with its 4f electrons held in the core, so their moment and levels are left out. Its PAW file is pslibrary's, regenerated with an added f projector that was set by agreement with VASP.", "r²SCAN can choose the wrong magnetic order, or give one to a crystal that really has none."], "caution": "The crystal's structure or ground state is in some doubt; see the notes after the results.", "structure": {"cell": {"a": 5.47, "b": 5.692, "c": 9.437, "beta": 124.7}, "sites": [["Nd", "4e", 0.267, 0.0626, 0.7509], ["Mg", "2a", 0, 0, 0], ["Ru", "2d", 0.5, 0, 0.5], ["O", "4e", 0.1612, 0.0222, 0.2547], ["O", "4e", 0.2488, 0.6984, 0.0451], ["O", "4e", 0.3524, 0.2057, 0.0512]], "relaxed_in": "r²SCAN", "starting_structure": "a calculated one from the Open Quantum Materials Database"}, "values": {"has_imaginary_modes": false, "highest_frequency_cm-1": 693, "optical_frequencies_at_gamma_cm-1": [90, 98, 101, 120, 123, 131, 138, 140, 160, 165, 171, 172, 180, 186, 199, 231, 242, 260, 273, 296, 300, 307, 310, 310, 312, 320, 327, 336, 342, 343, 346, 353, 359, 374, 388, 390, 394, 410, 415, 417, 428, 432, 434, 460, 465, 482, 533, 534, 542, 542, 561, 564, 579, 606, 614, 626, 687], "highest_longitudinal_frequency_at_gamma_cm-1": 693, "frequencies_at_zone_boundary_cm-1": {"q = (0, 1/2, 1/2)": [49, 49, 86, 86, 98, 98, 99, 99, 129, 129, 134, 134, 188, 188, 200, 200, 212, 212, 215, 215, 239, 239, 294, 294, 296, 296, 303, 303, 337, 337, 340, 340, 353, 353, 362, 362, 390, 390, 393, 393, 395, 395, 416, 416, 471, 471, 475, 475, 501, 501, 513, 513, 520, 520, 581, 581, 645, 645, 675, 675], "q = (0, 0, 1/2)": [63, 63, 71, 71, 103, 103, 114, 114, 124, 124, 146, 146, 171, 171, 179, 179, 207, 207, 241, 241, 258, 258, 292, 292, 308, 308, 314, 314, 327, 327, 341, 341, 346, 346, 367, 367, 381, 381, 396, 396, 420, 420, 429, 429, 441, 441, 470, 470, 502, 502, 539, 539, 549, 549, 564, 564, 639, 639, 674, 674], "q = (0, 1/2, 0)": [70, 70, 86, 86, 99, 99, 108, 108, 125, 125, 129, 129, 168, 168, 195, 195, 211, 211, 227, 227, 241, 241, 286, 286, 306, 306, 307, 307, 315, 315, 335, 335, 354, 354, 366, 366, 388, 388, 405, 405, 410, 410, 412, 412, 438, 438, 477, 477, 492, 492, 521, 521, 572, 572, 587, 587, 616, 616, 669, 669], "q = (1/2, 1/2, 1/2)": [71, 71, 83, 83, 104, 104, 112, 112, 121, 121, 142, 142, 170, 170, 186, 186, 193, 193, 204, 204, 249, 249, 282, 282, 298, 298, 307, 307, 317, 317, 345, 345, 355, 355, 371, 371, 374, 374, 397, 397, 413, 413, 436, 436, 439, 439, 464, 464, 490, 490, 551, 551, 573, 573, 598, 598, 600, 600, 655, 655], "q = (1/2, 1/2, 0)": [73, 73, 84, 84, 97, 97, 103, 103, 126, 126, 132, 132, 180, 180, 192, 192, 204, 204, 210, 210, 240, 240, 279, 279, 299, 299, 309, 309, 316, 316, 335, 335, 367, 367, 375, 375, 388, 388, 393, 393, 396, 396, 417, 417, 456, 456, 470, 470, 474, 474, 544, 544, 566, 566, 581, 581, 632, 632, 657, 657], "q = (1/2, 0, 1/2)": [81, 81, 84, 84, 91, 91, 115, 115, 125, 125, 141, 141, 171, 171, 198, 198, 207, 207, 221, 221, 253, 253, 277, 277, 301, 301, 317, 317, 323, 323, 343, 343, 352, 352, 363, 363, 379, 379, 397, 397, 406, 406, 425, 425, 449, 449, 472, 472, 500, 500, 512, 512, 572, 572, 585, 585, 631, 631, 670, 670], "q = (1/2, 0, 0)": [84, 90, 93, 97, 98, 99, 103, 110, 113, 119, 125, 133, 185, 192, 199, 206, 209, 214, 217, 217, 241, 246, 279, 280, 298, 302, 305, 310, 322, 326, 330, 345, 353, 360, 365, 365, 379, 391, 393, 399, 401, 423, 424, 425, 462, 464, 475, 475, 494, 505, 508, 516, 527, 544, 570, 577, 653, 664, 670, 672]}, "dispersion_cm-1": {"(ζ, 0, 0)": {"ζ = 0": [0, 0, 0, 90, 98, 101, 120, 123, 131, 138, 140, 160, 171, 171, 179, 186, 199, 204, 231, 242, 260, 273, 296, 300, 307, 310, 311, 312, 326, 327, 337, 342, 343, 348, 359, 371, 374, 388, 390, 395, 414, 415, 428, 432, 434, 456, 465, 482, 489, 533, 534, 542, 542, 561, 567, 606, 614, 626, 682, 687], "ζ = 1/4*": [53, 56, 82, 92, 95, 100, 115, 119, 123, 127, 133, 149, 182, 184, 188, 189, 193, 198, 229, 232, 255, 255, 291, 295, 298, 300, 307, 318, 332, 338, 340, 342, 343, 354, 360, 367, 371, 381, 394, 403, 405, 412, 425, 431, 434, 468, 469, 477, 498, 513, 520, 528, 553, 560, 564, 573, 643, 652, 668, 684], "ζ = 1/2": [84, 90, 93, 97, 98, 99, 103, 110, 113, 119, 125, 133, 185, 192, 199, 206, 209, 214, 217, 217, 241, 246, 279, 280, 298, 302, 305, 310, 322, 326, 330, 345, 353, 360, 365, 365, 379, 391, 393, 399, 401, 423, 424, 425, 462, 464, 475, 475, 494, 505, 508, 516, 527, 544, 570, 577, 653, 664, 670, 672]}, "(0, ζ, 0)": {"ζ = 0": [0, 0, 0, 90, 98, 101, 121, 123, 131, 138, 140, 160, 165, 171, 172, 180, 196, 213, 231, 242, 260, 273, 296, 303, 309, 311, 312, 316, 320, 327, 336, 342, 343, 346, 353, 360, 384, 390, 394, 410, 415, 417, 420, 432, 434, 460, 462, 465, 492, 533, 534, 542, 558, 564, 579, 603, 614, 626, 653, 687], "ζ = 1/4*": [40, 49, 60, 92, 95, 104, 111, 117, 127, 129, 135, 146, 165, 178, 182, 190, 197, 205, 234, 237, 247, 254, 286, 302, 307, 307, 312, 315, 320, 322, 334, 343, 348, 351, 358, 359, 375, 398, 401, 404, 411, 415, 415, 424, 435, 450, 470, 471, 489, 519, 526, 527, 559, 571, 580, 598, 618, 637, 643, 683], "ζ = 1/2": [70, 70, 86, 86, 99, 99, 108, 108, 125, 125, 129, 129, 168, 168, 195, 195, 211, 211, 227, 227, 241, 241, 286, 286, 306, 306, 307, 307, 315, 315, 335, 335, 354, 354, 366, 366, 388, 388, 405, 405, 410, 410, 412, 412, 438, 438, 477, 477, 492, 492, 521, 521, 572, 572, 587, 587, 616, 616, 669, 669]}, "(0, 0, ζ)": {"ζ = 0": [0, 0, 0, 90, 98, 101, 120, 123, 131, 138, 140, 160, 169, 171, 180, 186, 199, 199, 231, 242, 260, 273, 296, 300, 307, 310, 311, 312, 325, 327, 339, 342, 343, 352, 359, 369, 374, 388, 390, 402, 415, 416, 428, 432, 434, 457, 465, 473, 482, 533, 536, 542, 542, 561, 565, 606, 614, 626, 687, 687], "ζ = 1/4*": [34, 38, 59, 86, 92, 101, 119, 121, 129, 131, 140, 154, 169, 171, 179, 185, 202, 204, 234, 242, 256, 268, 295, 295, 304, 311, 314, 317, 323, 331, 333, 343, 344, 351, 365, 366, 374, 390, 390, 400, 413, 422, 426, 432, 435, 457, 462, 478, 479, 527, 537, 542, 544, 559, 564, 575, 623, 650, 668, 687], "ζ = 1/2": [63, 63, 71, 71, 103, 103, 114, 114, 124, 124, 146, 146, 171, 171, 179, 179, 207, 207, 241, 241, 258, 258, 292, 292, 308, 308, 314, 314, 327, 327, 341, 341, 346, 346, 367, 367, 381, 381, 396, 396, 420, 420, 429, 429, 441, 441, 470, 470, 502, 502, 539, 539, 549, 549, 564, 564, 639, 639, 674, 674]}}, "density_of_states": {"bin_width_cm-1": 40, "percent_of_modes": [0, 3, 10, 6, 7, 6, 4, 10, 9, 9, 8, 6, 4, 5, 5, 2, 4, 0]}, "mean_frequency_cm-1": 331, "mean_frequency_by_element_cm-1": {"Nd": 130, "Mg": 347, "Ru": 260, "O": 407}, "debye_temperature_of_the_mean_frequency_K": 635, "widest_gap_cm-1": 0, "zero_point_energy_meV_per_atom": 61.6, "vibrational_free_energy_meV_per_atom": {"50 K": 61, "100 K": 60, "200 K": 50, "298 K": 33, "600 K": -57, "1000 K": -232}, "vibrational_entropy_J_per_K_mol_atoms": {"50 K": 1.4, "100 K": 5.0, "200 K": 13.2, "298 K": 20.4, "600 K": 35.7, "1000 K": 47.9}, "isochoric_heat_capacity_J_per_K_mol_atoms": {"50 K": 3.0, "100 K": 8.0, "200 K": 15.8, "298 K": 19.7, "600 K": 23.4, "1000 K": 24.4}, "isochoric_specific_heat_at_298_K_J_per_g_K": 0.387, "mean_on_site_force_constant_N_per_m": {"Nd": 191, "Mg": 182, "Ru": 525, "O": 175}, "rms_displacement_along_one_axis_at_298_K_Å": {"Nd": 0.077, "Mg": 0.072, "Ru": 0.059, "O": 0.084}, "rms_displacement_along_one_axis_at_0_K_Å": {"Nd": 0.033, "Mg": 0.047, "Ru": 0.03, "O": 0.056}, "rms_displacement_by_axis_at_298_K_Å": {"Nd": {"a": 0.077, "b": 0.079, "c": 0.078}, "Mg": {"a": 0.071, "b": 0.077, "c": 0.072}, "Ru": {"a": 0.056, "b": 0.062, "c": 0.058}, "O": {"a": 0.081, "b": 0.088, "c": 0.084}}}, "ground_state": {"method": "r²SCAN", "program": "our DFT code", "energy_above_hull_meV_per_atom": 0, "magnetic_order_without_4f_moments": "ferromagnetic", "kind_of_order_is_decided_in_this_method": false}, "notes_on_the_results": {"notes": ["The zone's boundary is listed only where a wave doubles the cell. The softest mode there has 79% of its kinetic energy on Nd and 19% on O.", "The spectrum has no gap wider than 6 cm⁻¹.", "The forces are those of its calculated ferromagnetic order at 0 K.", "The remaining notes are on the crystal's structure and ground state.", "The magnetic order is undecided, since the lowest states are too close to rank with confidence.", "Without a U, the gap in r²SCAN of a compound with moments on an open d shell can be several times too narrow.", "The ground state leaves out spin–orbit coupling, which is strong on Ru, and can change or remove the moments, and with them the order and any gap."]}, "run_times": {"this_property": ["Our DFT code, r²SCAN single point, 145 runs (spin-polarised): from 42 s (20 atoms, 256 k-points) to 3.7 min (40 atoms, 128 k-points) on 16 vCPUs (AMD EPYC), summing to 6.1 h.", "Our DFT code, PBEsol+U single point, 4 runs (20 atoms, spin-polarised): from 10 s (24 k-points, light settings) to 27 s (36 k-points) on 4 vCPUs (AMD EPYC), summing to 75 s.", "Our DFT code, PBEsol+U single point (20 atoms, 168 k-points, spin-polarised): 28 s on 16 vCPUs (AMD EPYC).", "Our DFT code, PBEsol+U search for the lowest filling of the orbitals, 2 runs (20 atoms, 12 k-points, spin-polarised, light settings): 10 s to 2.4 min each on 4 vCPUs (AMD EPYC).", "Our DFT code, PBEsol+U relaxation (20 atoms, 36 k-points, spin-polarised, 10 steps): 83 s on 16 vCPUs (AMD EPYC).", "Our DFT code, PBEsol+U single point with band energies, 4 runs (20 atoms, 168 k-points, spin-polarised): from 21 s (bands at 22 k-points) to 32 s (bands at 100 k-points) on 16 vCPUs (AMD EPYC), summing to 1.8 min.", "Our DFT code, PBEsol+U DFPT permittivity and Born charges with their ground state (20 atoms, 96 k-points, 384-point k-mesh for the field's response in a reduced basis, spin-polarised): 5.9 min on 16 vCPUs (AMD EPYC).", "phonopy, phonon spectrum and thermal properties from given force constants (20 atoms): 8 s on 4 vCPUs (AMD EPYC).", "phonopy, phonon density of states from given force constants (20 atoms): 4 s on 4 vCPUs (AMD EPYC).", "phonopy, phonon dispersion from given force constants (20 atoms): 2 s on 4 vCPUs (AMD EPYC).", "Together these used 100 vCPU-hours."]}}